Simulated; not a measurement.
{"series": "Core levels of the products of the adsorption of the compounds MF3 on amorphous SiO₂ with 4.1 Si–CH₃ per nm²", "what_changes": "the central atom M", "about": "These values are gathered from the members' own records, and the series may have further members that aren't given here. A pair of members is compared in the methods that have both. The methods disagree on it if two put it in opposite orders, each by more than any stated margin, and it's otherwise too close to tell if one is within that margin. Signs are counted likewise. A percentage is null where the mean size is within the margin. Agreement between methods doesn't show that they're right.", "quantities": [{"quantity": "shift of the named atom's line from the free molecule's, in eV", "methods_and_checks": ["Plane-wave PAW DFT in VASP 6.6.1, as the difference of total energies with and without a core hole, corrected on a surface for the hole's periodic images. Each functional takes the same structure, which r²SCAN+rVV10 in our DFT code relaxed, mostly from a learned potential's proposal. Each element's binding energies are tied to one measured line, so the functionals' agreement on their size shows little, and it's their changes between members that test them. The runs have a frozen core, and on our test molecules r²SCAN's 2p shifts of Al, Si, P and S were on average 6 to 7% larger than all-electron PySCF's, by up to 0.6 eV, and some metals' were off by as large a share or more. A small shift whose initial- and final-state parts nearly cancel can be off by a larger one. A member with unlike atoms of an element gives the sort that its note names. Unless the quantity names an element, that atom can be of another element from one member to the next, as the one that binds comes first. Outside metals each face has its own zero, its vacuum level, so a change of binding energy between faces includes that of their potentials, and spectra wouldn't show it as it stands. Members can differ in their site and coverage, and their own records have the known errors."], "members": [{"member": "BF3", "note": "1s of B in BF2, bonded to 2 F, and to C of the surface; counted from free BF3's B bonded to 3 F; its sort is unchecked against measurements", "r²SCAN": -4.3, "HSE06": -4.3, "PBEsol": -4.22}, {"member": "NF3", "note": "1s of F, bonded to Si of the surface; counted from free NF3's F bonded to N; its sort is unchecked against measurements", "r²SCAN": -2.86, "HSE06": -2.99, "PBEsol": -2.95}, {"member": "ClF3", "note": "1s of F, bonded to Si of the surface; counted from free ClF3's F bonded to Cl (the mean of 3 such atoms, at 693.16 eV in r²SCAN, which lie from 692.35 to 694.77); its sort is unchecked against measurements", "r²SCAN": -0.89, "HSE06": -0.89, "PBEsol": -0.96}], "agreement": {"margin": 0.1, "all methods": {"on_each_member's_sign": {"agree": 3, "disagree": 0}, "on_each_pair's_order": {"agree": 3, "disagree": 0}}, "HSE06 against r²SCAN": {"on_each_member's_sign": {"agree": 3, "disagree": 0}, "on_each_pair's_order": {"agree": 3, "disagree": 0}, "mean_difference": -0.0433, "mean_absolute_difference_as_percent_of_the_mean_size": 1.6, "mean_absolute_difference_in_changes_between_members_as_percent_of_their_mean_size": 3.8}, "PBEsol against r²SCAN": {"on_each_member's_sign": {"agree": 3, "disagree": 0}, "on_each_pair's_order": {"agree": 3, "disagree": 0}, "mean_difference": -0.0267, "mean_absolute_difference_as_percent_of_the_mean_size": 3.0, "mean_absolute_difference_in_changes_between_members_as_percent_of_their_mean_size": 5.0}}}, {"quantity": "F 1s binding energy from the clean face's vacuum level, in eV", "methods_and_checks": ["Plane-wave PAW DFT in VASP 6.6.1, as the difference of total energies with and without a core hole, corrected on a surface for the hole's periodic images. Each functional takes the same structure, which r²SCAN+rVV10 in our DFT code relaxed, mostly from a learned potential's proposal. Each element's binding energies are tied to one measured line, so the functionals' agreement on their size shows little, and it's their changes between members that test them. The runs have a frozen core, and on our test molecules r²SCAN's 2p shifts of Al, Si, P and S were on average 6 to 7% larger than all-electron PySCF's, by up to 0.6 eV, and some metals' were off by as large a share or more. A small shift whose initial- and final-state parts nearly cancel can be off by a larger one. A member with unlike atoms of an element gives the sort that its note names. Unless the quantity names an element, that atom can be of another element from one member to the next, as the one that binds comes first. Outside metals each face has its own zero, its vacuum level, so a change of binding energy between faces includes that of their potentials, and spectra wouldn't show it as it stands. Members can differ in their site and coverage, and their own records have the known errors."], "members": [{"member": "BF3", "note": "1s of F, bonded to Si of the surface; its sort is unchecked against measurements", "r²SCAN": 691.69, "HSE06": 691.61, "PBEsol": 691.61}, {"member": "NF3", "note": "1s of F, bonded to Si of the surface; its sort is unchecked against measurements", "r²SCAN": 691.93, "HSE06": 691.86, "PBEsol": 691.83}, {"member": "ClF3", "note": "1s of F, bonded to Si of the surface; its sort is unchecked against measurements", "r²SCAN": 692.27, "HSE06": 692.23, "PBEsol": 692.21}], "agreement": {"margin": 0.1, "all methods": {"on_each_member's_sign": {"agree": 3, "disagree": 0}, "on_each_pair's_order": {"agree": 3, "disagree": 0}}, "HSE06 against r²SCAN": {"on_each_member's_sign": {"agree": 3, "disagree": 0}, "on_each_pair's_order": {"agree": 3, "disagree": 0}, "mean_difference": -0.0633, "mean_absolute_difference_as_percent_of_the_mean_size": 0.0, "mean_absolute_difference_in_changes_between_members_as_percent_of_their_mean_size": 6.9}, "PBEsol against r²SCAN": {"on_each_member's_sign": {"agree": 3, "disagree": 0}, "on_each_pair's_order": {"agree": 3, "disagree": 0}, "mean_difference": -0.08, "mean_absolute_difference_as_percent_of_the_mean_size": 0.0, "mean_absolute_difference_in_changes_between_members_as_percent_of_their_mean_size": 6.9}}}, {"quantity": "shift from the substrate's own line, of a surface atom that the species has changed, in eV", "methods_and_checks": ["Plane-wave PAW DFT in VASP 6.6.1, as the difference of total energies with and without a core hole, corrected on a surface for the hole's periodic images. Each functional takes the same structure, which r²SCAN+rVV10 in our DFT code relaxed, mostly from a learned potential's proposal. Each element's binding energies are tied to one measured line, so the functionals' agreement on their size shows little, and it's their changes between members that test them. The runs have a frozen core, and on our test molecules r²SCAN's 2p shifts of Al, Si, P and S were on average 6 to 7% larger than all-electron PySCF's, by up to 0.6 eV, and some metals' were off by as large a share or more. A small shift whose initial- and final-state parts nearly cancel can be off by a larger one. A member with unlike atoms of an element gives the sort that its note names. Unless the quantity names an element, that atom can be of another element from one member to the next, as the one that binds comes first. Outside metals each face has its own zero, its vacuum level, so a change of binding energy between faces includes that of their potentials, and spectra wouldn't show it as it stands. Members can differ in their site and coverage, and their own records have the known errors."], "members": [{"member": "BF3", "note": "2p3/2 of surface Si bonded to 2 O and C, and to F of the species; its sort is unchecked against measurements", "r²SCAN": -0.35, "HSE06": -0.33, "PBEsol": -0.3}, {"member": "NF3", "note": "2p3/2 of surface Si bonded to 3 O, and to F of the species; its sort is unchecked against measurements", "r²SCAN": 0.46, "HSE06": 0.48, "PBEsol": 0.44}, {"member": "ClF3", "note": "2p3/2 of surface Si bonded to 3 O, and to F of the species; its sort is unchecked against measurements", "r²SCAN": 0.54, "HSE06": 0.57, "PBEsol": 0.54}], "agreement": {"margin": 0.1, "all methods": {"on_each_member's_sign": {"agree": 3, "disagree": 0}, "on_each_pair's_order": {"agree": 2, "disagree": 0, "too_close_to_tell": 1}}, "HSE06 against r²SCAN": {"on_each_member's_sign": {"agree": 3, "disagree": 0}, "on_each_pair's_order": {"agree": 2, "disagree": 0, "too_close_to_tell": 1}, "mean_difference": 0.0233, "mean_absolute_difference_as_percent_of_the_mean_size": 5.2, "mean_absolute_difference_in_changes_between_members_as_percent_of_their_mean_size": 1.1}, "PBEsol against r²SCAN": {"on_each_member's_sign": {"agree": 3, "disagree": 0}, "on_each_pair's_order": {"agree": 2, "disagree": 0, "too_close_to_tell": 1}, "mean_difference": 0.01, "mean_absolute_difference_as_percent_of_the_mean_size": 5.2, "mean_absolute_difference_in_changes_between_members_as_percent_of_their_mean_size": 7.9}}}]}